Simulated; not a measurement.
{"formula": "C4H6O6Zn", "space_group": "P2_1/c", "property": "spin–orbit splittings at the band edges", "method": {"name": "r²SCAN with spin–orbit coupling", "program": "dft", "known_error": "In our tests on 11 semiconductors with no atom heavier than tellurium, r²SCAN's split-off energies were typically 5% under the measured ones (in Carrier and Wei, arXiv:cond-mat/0403409), while its gaps are usually too narrow, and its spin splittings have had only one test against measurement (Sakano et al., arXiv:1205.3005)."}, "notes": ["The bands, and so the gap, were made self-consistent with spin–orbit coupling, with no atom moved.", "The crystal has an inversion, which with time reversal keeps every level twofold, so no band's spins are split.", "Coordinates of k are in the reciprocal axes of the conventional cell.", "The remaining notes are on the crystal's structure and ground state.", "The gap in r²SCAN+rVV10 is typically 20 to 30% too narrow, by our tests."], "values": {"r²SCAN_gap_without_the_coupling_eV": 3.21, "r²SCAN_gap_with_the_coupling_eV": 3.21, "valence_top_at": "near k = (0.44, 0, −0.42)", "conduction_bottom_at": "near k = (0, 0, 0.42)", "valence_spin_splitting_meV": 0, "valence_spin_splitting_coefficient_α_eV_Å": 0, "conduction_spin_splitting_meV": 0, "conduction_spin_splitting_coefficient_α_eV_Å": 0}, "structure": {"cell": {"a": 3.319, "b": 10.155, "c": 8.812, "beta": 95.94}, "sites": [["Zn", "2a", 0, 0, 0], ["H", "4e", 0.1684, 0.1308, 0.5645], ["H", "4e", 0.4478, 0.2084, 0.9231], ["H", "4e", 0.5248, 0.6773, 0.3923], ["C", "4e", 0.0854, 0.0558, 0.4794], ["C", "4e", 0.1627, 0.0804, 0.3191], ["O", "4e", 0.0524, 0.5084, 0.7234], ["O", "4e", 0.335, 0.1869, 0.288], ["O", "4e", 0.502, 0.1396, 0.0051]], "relaxed_in": "r²SCAN+rVV10", "starting_structure": "a measured one from the Crystallography Open Database"}, "ground_state": {"method": "r²SCAN+rVV10", "program": "dft", "energy_above_hull_meV_per_atom": 121, "magnetic_order": "none"}, "notes_on_the_results": {"notes": ["Without the coupling, neither edge is a threefold level that lies clear of the other bands, so no split-off energy is given."]}, "run_times": {"this_property": ["r²SCAN single point (34 atoms, 40 k-points): 14 s on 4 vCPUs (AMD EPYC).", "r²SCAN single point (34 atoms, 132 k-points): 10 s on 16 vCPUs (AMD EPYC).", "r²SCAN single point with band energies, 3 runs (34 atoms, 40 k-points): from 9 s (bands at 46 k-points) to 12 s (bands at 30 k-points) on 16 vCPUs (AMD EPYC), summing to 31 s.", "r²SCAN+SOC single point with band energies (34 atoms, 40 k-points, with a search for the band edges over many further k-points): 20 s on 16 vCPUs (AMD EPYC).", "Together these used 17 vCPU-minutes."]}}